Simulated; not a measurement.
{"formula": "Na2Mn(CO3)(PO4)", "space_group": "P2_1/m", "property": "orbital make-up of the electronic states", "method": {"name": "r²SCAN+U (U = 1.7 eV on Mn), with Löwdin's projections of the states", "program": "our DFT code", "known_error": "In our tests on eleven compounds of Cr to Ni, VASP's U, which acts on other orbitals than our DFT code's, gave the d states 1 to 9 points more of the valence edge, in one made the lowest empty state another band's, and moved the d states' centre up by up to 0.4 eV and the anion's p down by up to 0.6 in the five where those were compared, while another choice of orbitals often changes a share by 10 to 60% of itself."}, "notes": ["Our DFT code projects the states on free atoms' orbitals, made orthogonal by Löwdin's method, and our own script averages over energy, so counts and shares are approximate.", "A shell's centre is the mean energy of the middle 80% of its filled states, over all its element's atoms, and its marks are the means around their 10% and 90% points. Its count includes its share of the bonds, so a formally empty shell has one too.", "What a shell has below the lowest energy that is counted, as in the 2s bands of N, O and F, is left out, so its count can be short.", "Energies are from the valence-band top, and states are counted down to −12 eV. A shell may have gaps between its marks, so its centre is a mean and needn't be a level. Weight in a distant band can pull a mark far out, and the centre too.", "The U lowers the filled states of the shell that it acts on and raises the empty ones, so these figures depend on its size.", "The shares of the highest filled and the lowest empty state are means over any states that are degenerate with them. Those within 0.3 eV can differ, since a flatter band nearby can outweigh that state.", "The rest of the states lies in shells that aren't named, such as most elements' outer s, or in no orbital, as between the atoms. Most metals' empty p shells aren't projected on, so their neighbours' counts and shares take in part of that weight.", "The remaining notes are on the crystal's structure and ground state.", "In our tests on oxides, the gap in r²SCAN with a U missed measured ones by 0.5 eV on average, and was about as often too wide as too narrow.", "r²SCAN+U can choose the wrong magnetic order, or give one to a crystal that really has none."], "caution": "The crystal's structure or ground state is in some doubt; see the notes after the results.", "structure": {"cell": {"a": 5.185, "b": 6.462, "c": 8.968, "beta": 90.37}, "sites": [["Na", "4f", 0.2257, 0.0057, 0.2679], ["Mn", "2e", 0.2292, 0.25, 0.857], ["C", "2e", 0.2892, 0.25, 0.5793], ["P", "2e", 0.6999, 0.25, 0.072], ["O", "2e", 0.0753, 0.25, 0.66], ["O", "2e", 0.2774, 0.25, 0.441], ["O", "2e", 0.3985, 0.25, 0.0499], ["O", "2e", 0.4946, 0.25, 0.6592], ["O", "2e", 0.8283, 0.25, 0.9192], ["O", "4f", 0.2246, 0.5582, 0.8367]], "relaxed_in": "r²SCAN+U (U = 1.7 eV on Mn)", "starting_structure": "a calculated one from the Materials Project"}, "values": {"filled_shells": {"Mn 3d": {"electrons_per_atom": 4.9, "centre_eV": -3.8, "lower_mark_eV": -6.6, "upper_mark_eV": -1.3}, "C 2p": {"electrons_per_atom": 1.4, "centre_eV": -6.39, "lower_mark_eV": -7.2, "upper_mark_eV": -5.2}, "P 3p": {"electrons_per_atom": 1.0, "centre_eV": -6.02, "lower_mark_eV": -7.1, "upper_mark_eV": -3.4}, "O 2p": {"electrons_per_atom": 5.0, "centre_eV": -3.75, "lower_mark_eV": -7.4, "upper_mark_eV": -1.4}}, "shares_within_0.3_eV_of_the_valence_band_top_percent": {"O 2p": 70, "Mn 3d": 27, "the rest": 3}, "shares_within_0.3_eV_of_the_conduction_band_bottom_percent": {"Mn 3d": 50, "O 2p": 41, "P 3p": 1, "the rest": 7}, "shares_of_the_highest_filled_state_percent": {"O 2p": 75, "Mn 3d": 22, "the rest": 2}, "shares_of_the_lowest_empty_state_percent": {"Mn 3d": 49, "O 2p": 41, "P 3p": 3, "the rest": 7}, "other_spins_edge_below_the_valence_band_top_eV": 0.98, "other_spins_edge_above_the_conduction_band_bottom_eV": 2.49, "top_and_bottom_have_opposite_spins": false}, "ground_state": {"method": "r²SCAN+U", "program": "our DFT code", "energy_above_hull_meV_per_atom": 0, "magnetic_order": "ferromagnetic", "kind_of_order_is_decided_in_this_method": false}, "notes_on_the_results": {"notes": ["The remaining notes are on the crystal's structure and ground state.", "The magnetic order is undecided, since the lowest states are too close to rank with confidence.", "The electrons with a U may settle in several states, and this is the lowest that a search found in this cell."]}, "run_times": {"this_property": ["Our DFT code, r²SCAN+U single point with density of states (24 atoms, 60 k-points, 693-point k-mesh for the density of states, spin-polarised): 69 s on 16 vCPUs (AMD EPYC)."]}}